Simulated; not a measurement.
{"film": "TiAl", "face": "γ-TiAl(110)", "precursor": "TiBr4", "co_reactants": ["Al(CH3CH(CH2)CH3)3"], "abbreviations": {"CH3CH(CH2)CH3": "isobutyl, C4H9"}, "about": "A calculated cycle of thermal atomic layer deposition (ALD), in growth on one face of the film itself, so it says nothing of nucleation on another material. Its values are calculated, and use a measurement only where they say so. The precursor and the process may never have been tried, and volatility wasn't calculated. * marks an adsorbed species, (g) a gas and (s) a solid. Formulas show which atoms are joined, and no multiple bonds.", "caveat": "In rev-vdW-DF2's tests of this slab with Cl, CO and an adatom, a finer k-mesh than the energies' moved an energy of adsorption by up to 0.02 eV (1.3%), a wider cell (where the site was the same) by 0.02 eV (1.4%), and more held layers by 0.09 eV (6.0%), where the percentages are of those energies' mean size. The film is taken to be this form of the crystal, though it may grow in another, or be amorphous. The clean slab has no moment in rev-vdW-DF2, but r²SCAN+rVV10 has a magnetic state that is 5 meV an atom lower, which isn't used.", "series": ["Thermal ALD on γ-TiAl(110) with Al(CH3CH(CH2)CH3)3, in which the metal's precursor changes", "Thermal ALD on γ-TiAl(110) from TiBr4, in which the co-reactant changes", "Thermal ALD from TiBr4 and Al(CH3CH(CH2)CH3)3, in which the film or its face changes"], "conditions": "TiBr4 at 10 Pa for 2 s, then Al(CH3CH(CH2)CH3)3 at 100 Pa for 10 s, each followed by 5 s in vacuum.", "method": {"slab": "The slab was cut from the crystal at rev-vdW-DF2's lattice (a = 2.808, c = 4.064 Å), and is 8.4 Å thick, with its lowest 57% of atoms held and Al outermost. Its indices are those of the usual four-atom cell, whose a is √2 times that one. In rev-vdW-DF2 it had the lowest surface energy, by only 1 to 3%, of 8 endings of 5 low-index faces that aren't polar, each in its smallest cell, at chemical potentials midway between those of the film's equilibria with its two neighbouring solids.", "dft": "Plane-wave PAW DFT in our DFT code. Each adsorbed fragment and each step was calculated alone on a slab about 11 to 14 Å wide. Learned potentials proposed poses and paths, and rev-vdW-DF2 gave the structures and the adsorbates' harmonic vibrations. r²SCAN+rVV10, optB88-vdW and RPBE are single points on those. optB88-vdW is close kin to rev-vdW-DF2, so their agreement shows little. RPBE has no dispersion, and can leave a molecule unbound on those structures, which acts as a false barrier to its landing, so its kinetics means little for bulky precursors. r²SCAN+rVV10 would make this slab a magnet, so for states with a moment it ran without spin, and rev-vdW-DF2's change with spin was added. ", "network": "The steps were listed by rule: the loss of each ligand, the scissions of small fragments, chosen transfers of H and of ligands, and the ways to volatile products. A step outside that list may be faster. A metal complex or silane that any of our cycles doses is taken only in the pose in which it lands, even where a step makes it on the face. Some have a form that is lower by 0.2 to about 2 eV, so such a step can be far too slow. A larger ligand breaks down only by the one or two routes that a rough search with the learned potential PET-MAD found easiest, and takes H in one order. That choice matters: for one Ru precursor, adding other cycles' carbon fragments cut the growth 7 to 600 times, and the precursor's own deposition thousands of times. The co-reactant by itself runs on all this cycle's steps, which depend on the precursor's ligands, so its own deposit, and whether growth counts as self-limited, can differ greatly between cycles on one face.", "rates": "Harmonic transition-state theory, on the adsorbates' own modes less a saddle's lowest, with those under 50 cm⁻¹ raised to that, and ideal gases with their full entropy. There's no tunnelling, and equivalent paths count once. Diffusion and a molecule's landing in its adsorbed state are assumed to have no barrier. An atom joins or leaves a solid, with no barrier, as a bare adatom. On a flat face a lone one usually lies well above the solid, so the last ligand may leave more easily at a real step or island. A metal atom can also do so with one of the face's O, as at a kink, and in a further run with one halogen. Either can give etching, which may or may not be real. Where DFT's layers of a compound film's own elements, or of Al or Zn, gather into islands, atoms also pass straight between those and the solids, which can speed etching as well as growth, though a step's values are a lone adatom's. Other atoms first have to leave theirs.", "simulation": "Our own mean-field rate equations, with 15 sites a nm² and nothing fitted to measurements, ran from the clean face for up to 100 cycles. Residues can go on building up for thousands, so even a growth that isn't marked as still changing may later fall, or stop. By-products never return, one with a metal, Si or B but no C or H leaves no faster than its vapour pressure in that functional allows (where it isn't also a reactant, and the calculated solids and 100 Pa of O2 can make it up; RPBE's is often many powers of ten above the others', and can give false etching), and the face keeps its structure. In a cycle, residues stay on top and block the face, and a solid that their chemical potentials favour is only noted. The precursor was also run by itself, on the steps that all its cycles on this face share, and once more with its metal's carbides, nitrides, oxides and phosphides free to grow and one atomic layer of the film within reach. Any carbon of its own can also become graphite, with no barrier, in a third such run, and in no other. In those three its own O, and its N except on a nitride, are crowded as its other fragments are. No other solid has a surface of its own, so the model can miss the growth of an oxide that ends a real window. The cycles ended sooner only where they repeated exactly, or were very slow to integrate. Any others are marked as still changing if their deposit varied by over 5% plus 0.005 atoms a nm² in the last 30, unless they swing. A swing's mean can depend on the time steps. The metal and each calculated compound of the film's two elements can grow, with no barrier to nucleation or to mixing, though a bare metal atom reaches a compound only through its pure solid, and one atomic layer of the earlier film can react in each cycle, or in the whole of a reactant's run by itself. Many windows rest on that depth. Bare foreign adatoms that are under 1e-20 a site name no solid, unless the face also holds islands of them, or bare carbon chains.", "crowding": "A fragment's binding weakens as in DFT's layers of it, or of one with the same two or more atoms other than H, and steeply beyond the densest, which a small cell can make too sharp for a large ligand. Any other, and NH3, is raised by the layer's spreading pressure times its van der Waals footprint, and if it's volatile by at most its binding. Any attraction in DFT's layers is left out, unless single atoms gather into islands. A gas with a calculated vapour pressure counts as volatile above 1e-4 Pa, a sharp switch that can itself start or stop the growth. Only this cycle's own layers lend their curves, so another cycle on this face may crowd the same fragment differently. A molecule that may lie on top of the layer takes almost no room, so one that evaporates slowly can pile up past a layer. A metal complex's saddle is raised as its reactants are, and any other by the mean of its two sides. There are no hydrogen bonds between unlike species, so NH3 and H2O are hindered too much. In 5678 of our rev-vdW-DF2 calculations of a fragment or a saddle in a layer of another, made after this rule was chosen, the mean rise was 0.52 eV, and 0.80 eV by this rule, whose mean error was 0.50 eV (77% of the rises' mean size). 40% of those layers were of O, CO, Cl or F, and 75% on pure metals. A full layer can jam, since a step's products need their whole size in it, which can give a false lack of growth. Growth can be very sensitive to those sizes: making one residue 7% smaller cut one cycle's a hundredfold, and giving fragments that differ only in H their own sizes, in place of one, moved some onsets by over 200 K, in several functionals alike. The model also assumes that H crowds only H, that bare metal atoms crowd only each other, that a co-reactant's own O, N, halogen, Si, B, Al or Zn species crowd only each other (but for O beside a halide or oxide precursor), and that all the rest crowd each other. In DFT's layers those groups do crowd each other. The assumption stands in for a real layer's defects and for reactions on top of it, so the groups' amounts can add up to more than a real face holds. One further run has a single group. Where a layer was calculated in two cells, and its lone fragment binds more strongly in the wider one than in the narrower, that gain is left out, as is any smaller repulsion."}, "checks_against_measurements": ["This model missed our pass mark against published processes (70% of each outcome right, and temperatures within 50 K, better than guessing their median and 75% in order). So did an earlier version, whose cases guided its changes. It ran at its own doses, on flat faces, and is fitted to no case, but wasn't built blind to any. Growth counted, self-limited or not, at any temperature that the paper tried, unless one foreign solid stayed favoured. The figures are rev-vdW-DF2's. Its new cases are too few for a pass. Of 6 processes that grew the metal, it grew it in 3, but all of those are just old cases with one more dose. In 6 that grew an oxide or a nitride, it grew no metal, but nothing else either. For 7 precursors, its temperatures of decomposition were a mean 219 K from the published ones (42% of the absolute temperature; +162 K with its sign), or 120 K (23%; +40 K) if their carbon can become graphite, against 85 K for guessing their median. Many of the published ones are only upper bounds, and one is disputed. On the old cases, which are no test of the changes, it grew the metal in 19 of the 24 that did (RPBE in 4, and rev-vdW-DF2 in 2 if every adsorbate crowds every other), and wrongly in 3 of the 11 that didn't. It was off by 78 K (16%; +58 K) in 18 lowest reported temperatures of growth, against 47 K for guessing, and by 267 K (50%; +255 K) in 8 of decomposition, or 126 K (24%; +37 K) with graphite, against 86 K. Temperatures outside 50 to 650 °C count as those ends, and without graphite 9 of the 15 precursors didn't decompose below 650 °C. Most of the processes that grew the metal burn the ligands of Ru, Rh or Ir, and none confirms the model's growth from a chloride, or of a silicide or an aluminide.", "Against the tabulated enthalpies of 26 whole reactions of 12 precursors (halides, carbonyls and RuO₄), for each molecule of precursor, the mean absolute error was 1.57 eV (47% of the mean size) in rev-vdW-DF2, 1.59 (47%) in r²SCAN+rVV10, 1.94 (57%) in optB88-vdW and 1.76 (52%) in RPBE. Every one was too far uphill in every method, so the methods' spread doesn't show this error. VASP repeated three of them in all but RPBE, and was a further 0.05 to 0.36 eV uphill (2% to 13% of the error). In rev-vdW-DF2, 93 differences between them of over 0.3 eV (5.1 on average) were 15% off, and 95% had the right sign. So rev-vdW-DF2 missed our pass mark (0.5 eV and 15%). For 3 that burn two precursors' ligands, the mean absolute error was 5.53 eV (8.9% of the mean size) in rev-vdW-DF2, 4.46 (7.1%) in r²SCAN+rVV10, 5.67 (9.1%) in optB88-vdW and 4.88 (7.8%) in RPBE. So rev-vdW-DF2 missed our pass mark (the same).", "Against 15 barriers of small molecules on Ru, Rh, Ir and NiAl, derived from measurements (three are those of functionals that match molecular beams, one of them RPBE), the mean absolute error was 0.41 eV (46% of the mean size) in rev-vdW-DF2, 0.50 (55%) in r²SCAN+rVV10, 0.35 (39%) in optB88-vdW and 0.16 (18%) in RPBE. On average rev-vdW-DF2 put the 7 from the gas 0.56 eV (77%) too low, the 5 splittings on the surface 0.29 eV (31%) too low and the 3 recombinations 0.28 eV (22%) too high. In rev-vdW-DF2, 29 differences between them of over 0.2 eV (0.87 on average) were 58% off, and 86% had the right sign. So rev-vdW-DF2 missed our pass mark (0.2 eV and 25%, with differences under 50% off and 85% right in sign). RPBE met it. Trends between faces are barely tested. No measured case had a halogen, a precursor or a large ligand, or was on Mo or a silicide.", "Against 9 binding energies of H, O and small molecules on Ru, Rh and Ir, derived from measurements, the mean absolute error was 0.33 eV (29% of the mean size) in rev-vdW-DF2, 0.49 (43%) in r²SCAN+rVV10, 0.33 (29%) in optB88-vdW and 0.29 (25%) in RPBE. In rev-vdW-DF2, all of them were too strong. RPBE's error is mostly that of NH₃ and two alkanes, which it binds too weakly or not at all. In rev-vdW-DF2, 7 differences between them of over 0.2 eV (0.61 on average) were 25% off, and 100% had the right sign. So rev-vdW-DF2 missed our pass mark (0.2 eV and 25%, with differences under 50% off and 85% right in sign). Trends between faces are barely tested. No measured case had a halogen, a precursor or a large ligand, or was on Mo or a compound."], "this_network": {"fragments": 54, "steps": {"with a saddle": 69, "with no saddle on their lowest proposed path": 3, "with an estimated top": 4, "dropped, since a fragment of theirs falls apart by itself": 1}, "layers": 10}, "how_steps_are_given": "Each functional's list is the reaction energy and the barrier (electronic, in eV), and log10 of the rate constant per second at 200, 300 and 400 °C. All are for the bare face, and count from reactants that lie apart, so crowding changes them. A rate is the constant times each reactant's coverage, and a landing's is for one site at its dose's pressure. The bonds and the prefactor are rev-vdW-DF2's, and the prefactor goes with the electronic barrier at 300 °C. The lists of fastest steps rank only scissions, chosen transfers and desorption, and not additions or most other reverse steps, which may be faster.", "cycle": {"simulation": "rev-vdW-DF2's at 125 °C", "outcome": "self-limited growth, off the film's composition, with solid TiC favoured", "its last cycle's balance for each Ti atom, to two figures, without traces but with side reactions, which an endless supply of gas can make huge": "4 Al(CH3CH(CH2)CH3)3(g) + TiBr4(g) → 0.033 Ti3Al(s) + 0.9 Ti(s) + 4 Al(CH3CH(CH2)CH3)2Br(g) + 0.086 CH3CH(CH3)CH3(g) + 4 CH3C(CH2)CH3(g) + 2 H2(g)", "route": "One closed route along that cycle's net flows, for one unit of Ti. Others run beside it, so its net reaction needn't be the balance.", "net": {"reaction": "4 Al(CH3CH(CH2)CH3)3(g) + TiBr4(g) → Ti(s) + 4 Al(CH3CH(CH2)CH3)2Br(g) + 4 CH3C(CH2)CH3(g) + 2 H2(g)", "electronic energy, and free energy at 200, 300 and 400 °C with each gas at 1 bar, in eV": {"rev-vdW-DF2": [2.87, -1.47, -2.26, -3.05], "r²SCAN+rVV10": [3.33, -1.02, -1.81, -2.6], "optB88-vdW": [3.02, -1.32, -2.11, -2.9], "RPBE": [1.82, -2.52, -3.31, -4.1]}, "agreement": "The functionals agree on the sign at 300 °C, where they differ by up to 1.50 eV, or 63% of its mean size.", "by_other_methods": {"about": "Enthalpy at 298 K, partly from measurement. The gases and the solid's free atoms are in each method, in Gaussians, with rev-vdW-DF2's vibrations. The atoms condense by their elements' measured enthalpies of sublimation (CRC Handbook, 2000), and a compound forms from its elements in rev-vdW-DF2. It has no spin–orbit coupling, whose lowering of a heavy atom would put deposition further downhill. No rate or simulation uses it. Against the tabulated enthalpies of 12 reductions of gaseous halides and oxides by H₂, the mean absolute error was 0.46 eV (20% of the mean size) in ωB97M-V, 0.55 (23%) in ωB97M(2) and 0.35 (15%) in CCSD(T). So ωB97M-V missed our pass mark (0.5 eV and 15%). On the 26 reactions by which the slabs' methods were checked, the mean absolute error was 0.72 eV (21% of the mean size) in ωB97M-V, 0.85 (25%) in ωB97M(2) and 0.32 (9.4%) in CCSD(T). On the 3 that burn ligands, the mean absolute error was 1.68 eV (2.7% of the mean size) in ωB97M-V, 1.68 (2.7%) in ωB97M(2) and 0.32 (2.1%) in CCSD(T) (on the 1 that gave a value). No scored case had Rh or Ir.", "enthalpy_at_25_°C_eV": {"CCSD(T)": 1.95, "ωB97M-V": 1.48, "ωB97M(2)": 2.14}}}, "doses": [{"dose": "TiBr4", "sum": "TiBr4(g) + Al(CH3CH(CH2)CH3)* → Al(CH3CH(CH2)CH3)Br* + TiBr3*", "steps": [{"step": "TiBr4(g) → TiBr4*", "rev-vdW-DF2": [-2.39, 0.0, 3.6, 3.6, 3.5], "r²SCAN+rVV10": [-2.56, 0.0, 3.6, 3.6, 3.5], "optB88-vdW": [-2.42, 0.0, 3.6, 3.6, 3.5], "RPBE": [-1.18, 0.0, 3.6, 3.6, 3.5]}, {"step": "TiBr4* → TiBr3* + Br*", "rev-vdW-DF2": [0.27, 0.38, 9.0, 9.7, 10.2], "r²SCAN+rVV10": [0.34, 0.44, 8.4, 9.2, 9.8], "optB88-vdW": [0.27, 0.37, 9.1, 9.8, 10.3], "RPBE": [0.1, 0.29, 9.9, 10.5, 10.9], "bonds_at_the_saddle": "Ti–Br 4.35 Å", "log10_prefactor": 13.0}, {"step": "Al(CH3CH(CH2)CH3)* + Br* → Al(CH3CH(CH2)CH3)Br*", "rev-vdW-DF2": [-0.08, 0.02, 11.8, 11.9, 11.9], "r²SCAN+rVV10": [-0.09, 0.03, 11.7, 11.8, 11.8], "optB88-vdW": [-0.09, 0.0, 12.1, 12.1, 12.1], "RPBE": [-0.01, 0.07, 11.3, 11.4, 11.5], "bonds_at_the_saddle": "Al–Br 3.45 Å", "log10_prefactor": 12.1}]}, {"dose": "Al(CH3CH(CH2)CH3)3", "sum": "4 Al(CH3CH(CH2)CH3)3(g) + Al(CH3CH(CH2)CH3)Br* + TiBr3* → Ti(s) + 4 Al(CH3CH(CH2)CH3)2Br(g) + Al(CH3CH(CH2)CH3)* + 4 CH3C(CH2)CH3(g) + 2 H2(g)", "steps": [{"step": "Al(CH3CH(CH2)CH3)3(g) → Al(CH3CH(CH2)CH3)3*", "times": "4", "rev-vdW-DF2": [-1.12, 0.0, 4.8, 4.7, 4.7], "r²SCAN+rVV10": [-1.29, 0.0, 4.8, 4.7, 4.7], "optB88-vdW": [-1.18, 0.0, 4.8, 4.7, 4.7], "RPBE": [0.53, 0.53, -8.2, -7.0, -6.1]}, {"step": "Al(CH3CH(CH2)CH3)3* → Al(CH3CH(CH2)CH3)2* + CH3CH(CH2)CH3*", "times": "4", "rev-vdW-DF2": [-0.36, 0.03, 12.8, 12.9, 12.9], "r²SCAN+rVV10": [-0.27, 0.12, 11.9, 12.1, 12.2], "optB88-vdW": [-0.35, 0.02, 13.0, 13.0, 13.0], "RPBE": [-0.57, 0.07, 12.5, 12.6, 12.6], "bonds_at_the_saddle": "Al–C 2.56 Å", "log10_prefactor": 13.1}, {"step": "Al(CH3CH(CH2)CH3)2* → Al(CH3CH(CH2)CH3)* + CH3CH(CH2)CH3*", "note": "Its lowest proposed path had no saddle. Any further barrier is the height of a pose on that path over the lowest one.", "rev-vdW-DF2": [-0.1, 0.0, 12.6, 12.5, 12.5], "r²SCAN+rVV10": [-0.05, 0.02, 12.2, 12.3, 12.3], "optB88-vdW": [-0.12, 0.0, 12.6, 12.6, 12.6], "RPBE": [-0.38, 0.0, 13.0, 13.0, 12.9], "log10_prefactor": 12.5}, {"step": "Al(CH3CH(CH2)CH3)Br* + CH3CH(CH2)CH3* → Al(CH3CH(CH2)CH3)2Br*", "rev-vdW-DF2": [0.12, 0.2, 9.7, 10.1, 10.3], "r²SCAN+rVV10": [0.04, 0.15, 10.2, 10.5, 10.7], "optB88-vdW": [0.12, 0.21, 9.6, 10.0, 10.3], "RPBE": [0.4, 0.44, 7.1, 8.0, 8.5], "bonds_at_the_saddle": "Al–C 2.56 Å", "log10_prefactor": 11.8}, {"step": "CH3CH(CH2)CH3* → CH3C(CH2)CH3* + H*", "times": "4", "rev-vdW-DF2": [-0.16, 0.88, 4.7, 6.1, 7.1], "r²SCAN+rVV10": [-0.21, 0.9, 4.6, 6.0, 7.0], "optB88-vdW": [-0.12, 0.94, 4.1, 5.6, 6.7], "RPBE": [0.01, 1.19, 1.5, 3.4, 4.8], "bonds_at_the_saddle": "C–H 1.60 Å", "log10_prefactor": 13.9}, {"step": "CH3C(CH2)CH3* → CH3C(CH2)CH3(g)", "times": "4", "rev-vdW-DF2": [0.52, 0.52, 10.9, 11.6, 12.2], "r²SCAN+rVV10": [0.56, 0.56, 10.4, 11.3, 11.9], "optB88-vdW": [0.58, 0.58, 10.3, 11.2, 11.8], "RPBE": [-0.09, 0.0, 13.0, 13.1, 13.1], "log10_prefactor": 16.2}, {"step": "TiBr3* → TiBr2* + Br*", "rev-vdW-DF2": [0.26, 0.35, 8.8, 9.4, 9.9], "r²SCAN+rVV10": [0.3, 0.4, 8.2, 9.0, 9.5], "optB88-vdW": [0.25, 0.32, 9.1, 9.7, 10.1], "RPBE": [0.16, 0.23, 10.1, 10.5, 10.8], "bonds_at_the_saddle": "Ti–Br 4.32 Å", "log10_prefactor": 12.5}, {"step": "TiBr2* → TiBr* + Br*", "rev-vdW-DF2": [0.72, 0.82, 3.6, 5.2, 6.3], "r²SCAN+rVV10": [0.85, 0.96, 2.2, 3.9, 5.2], "optB88-vdW": [0.72, 0.8, 3.9, 5.3, 6.4], "RPBE": [0.69, 0.77, 4.2, 5.6, 6.7], "bonds_at_the_saddle": "Ti–Br 4.21 Å", "log10_prefactor": 12.4}, {"step": "TiBr* → Ti* + Br*", "rev-vdW-DF2": [0.86, 0.9, 2.6, 4.3, 5.5], "r²SCAN+rVV10": [0.97, 1.01, 1.5, 3.3, 4.7], "optB88-vdW": [0.87, 0.88, 2.8, 4.5, 5.6], "RPBE": [0.9, 0.9, 3.0, 4.6, 5.7], "bonds_at_the_saddle": "Ti–Br 4.16 Å", "log10_prefactor": 12.2}, {"step": "Al(CH3CH(CH2)CH3)2* + Br* → Al(CH3CH(CH2)CH3)2Br*", "times": "3", "rev-vdW-DF2": [-0.06, 0.07, 11.0, 11.1, 11.3], "r²SCAN+rVV10": [-0.1, 0.05, 11.2, 11.3, 11.4], "optB88-vdW": [-0.08, 0.05, 11.2, 11.3, 11.4], "RPBE": [0.01, 0.11, 10.5, 10.8, 10.9], "bonds_at_the_saddle": "Al–Br 3.15 Å", "log10_prefactor": 11.7}, {"step": "Al(CH3CH(CH2)CH3)2Br* → Al(CH3CH(CH2)CH3)2Br(g)", "times": "4", "rev-vdW-DF2": [1.54, 1.54, 3.2, 5.9, 7.8], "r²SCAN+rVV10": [1.68, 1.68, 1.7, 4.7, 6.8], "optB88-vdW": [1.58, 1.58, 2.7, 5.5, 7.5], "RPBE": [0.11, 0.11, 13.0, 13.1, 13.1], "log10_prefactor": 19.5}, {"step": "2 H* → H2*", "times": "2", "rev-vdW-DF2": [1.09, 1.64, -3.6, -0.4, 1.8], "r²SCAN+rVV10": [1.23, 1.78, -5.1, -1.7, 0.7], "optB88-vdW": [1.04, 1.61, -3.3, -0.1, 2.0], "RPBE": [0.81, 1.47, -1.8, 1.0, 3.1], "bonds_at_the_saddle": "H–H 0.78 Å", "log10_prefactor": 14.0}, {"step": "H2* → H2(g)", "times": "2", "rev-vdW-DF2": [0.05, 0.05, 11.7, 11.6, 11.5], "r²SCAN+rVV10": [0.04, 0.04, 11.8, 11.7, 11.6], "optB88-vdW": [0.06, 0.06, 11.6, 11.5, 11.5], "RPBE": [0.0, 0.0, 12.2, 12.0, 11.9], "log10_prefactor": 12.0}, {"step": "Ti* → Ti(s)", "reaction_energy_eV": {"rev-vdW-DF2": -0.58, "r²SCAN+rVV10": -0.61, "optB88-vdW": -0.57, "RPBE": -0.46}}]}]}, "competing_reactions": {"fastest_steps_of_each_reactant_and_ligand": {"TiBr4*": [{"step": "TiBr4* + Al* → TiBr3* + AlBr*", "rev-vdW-DF2": [-0.52, 0.08, 11.6, 11.8, 11.9], "r²SCAN+rVV10": [-0.61, 0.11, 11.4, 11.6, 11.7], "optB88-vdW": [-0.52, 0.1, 11.4, 11.6, 11.8], "RPBE": [-0.79, 0.14, 11.0, 11.2, 11.4], "bonds_at_the_saddle": "Ti–Br 2.78 Å, Br–Al 2.83 Å", "log10_prefactor": 12.5}, {"step": "Al(CH3CH(CH2)CH3)2* + TiBr4* → Al(CH3CH(CH2)CH3)2Br* + TiBr3*", "rev-vdW-DF2": [0.2, 0.25, 9.9, 10.4, 10.7], "r²SCAN+rVV10": [0.23, 0.29, 9.5, 10.0, 10.4], "optB88-vdW": [0.19, 0.21, 10.3, 10.7, 11.0], "RPBE": [0.11, 0.36, 8.8, 9.5, 10.0], "bonds_at_the_saddle": "Ti–Br 4.22 Å, Al–Br 3.26 Å", "log10_prefactor": 12.6}, {"step": "TiBr4* → TiBr3* + Br*", "values": "as above"}, {"step": "TiBr4* → TiBr4(g)", "rev-vdW-DF2": [2.39, 2.39, -7.3, -3.0, -0.1], "r²SCAN+rVV10": [2.56, 2.56, -9.1, -4.5, -1.3], "optB88-vdW": [2.42, 2.42, -7.6, -3.3, -0.3], "RPBE": [1.18, 1.18, 5.6, 7.6, 9.0], "log10_prefactor": 18.0}], "Al(CH3CH(CH2)CH3)3*": [{"step": "Al(CH3CH(CH2)CH3)3* → Al(CH3CH(CH2)CH3)2* + CH3CH(CH2)CH3*", "values": "as above"}, {"step": "Al(CH3CH(CH2)CH3)3* → Al(CH3CH(CH2)CH3)3(g)", "rev-vdW-DF2": [1.12, 1.12, 8.4, 10.3, 11.6], "r²SCAN+rVV10": [1.29, 1.29, 6.6, 8.8, 10.3], "optB88-vdW": [1.18, 1.18, 7.7, 9.7, 11.1], "RPBE": [-0.53, 0.0, 13.0, 13.1, 13.1], "log10_prefactor": 20.1}, {"step": "Al(CH3CH(CH2)CH3)3* + TiBr4* → Al(CH3CH(CH2)CH3)3Br* + TiBr3*", "note": "Its top is the highest of several saddles.", "rev-vdW-DF2": [0.16, 0.57, 8.2, 9.2, 9.9], "r²SCAN+rVV10": [0.34, 0.79, 5.8, 7.2, 8.3], "optB88-vdW": [0.01, 0.38, 10.2, 10.8, 11.3], "RPBE": [-0.29, 0.36, 10.4, 11.0, 11.5], "bonds_at_the_saddle": "Ti–Br 3.26 Å, Al–Br 2.77 Å", "log10_prefactor": 14.2}], "CH3CH(CH2)CH3*": [{"step": "CH3CH(CH2)CH3* → CH3CH(CH)CH3* + H*", "rev-vdW-DF2": [-0.51, 0.76, 5.9, 7.0, 7.8], "r²SCAN+rVV10": [-0.63, 0.72, 6.4, 7.4, 8.1], "optB88-vdW": [-0.39, 0.92, 4.3, 5.6, 6.6], "RPBE": [0.08, 1.32, 0.0, 2.1, 3.6], "bonds_at_the_saddle": "C–H 1.52 Å", "log10_prefactor": 13.7}, {"step": "CH3CH(CH2)CH3* → CH3C(CH2)CH3* + H*", "values": "as above"}]}, "the_precursor_alone": {"about": "One dose and purge of the precursor on the clean face at 400 °C, in rev-vdW-DF2's simulation.", "gases_given_off_less_taken_up_per_nm2": {"TiBr3(g)": 54, "TiBr4(g)": -46, "AlBr3(g)": 7.4, "AlBr(g)": 0.12}, "left_on_each_nm2": {"Br*": 1.5}, "one_of_its_routes": "1/6 TiAl(s) + TiBr4(g) → 1/6 AlBr3(g) + 7/6 TiBr3(g)", "steps": [{"step": "TiBr4(g) → TiBr4*", "values": "as above"}, {"step": "TiBr4* → TiBr3* + Br*", "values": "as above"}, {"step": "TiBr3* → TiBr3(g)", "times": "7/6", "rev-vdW-DF2": [2.85, 2.85, -11.7, -6.6, -3.1], "r²SCAN+rVV10": [2.78, 2.78, -11.1, -6.1, -2.6], "optB88-vdW": [2.82, 2.82, -11.5, -6.4, -2.9], "RPBE": [1.8, 1.8, -0.6, 2.5, 4.7], "log10_prefactor": 18.4}, {"step": "TiAl(s) → Ti(s) + Al*", "times": "1/6", "reaction_energy_eV": {"rev-vdW-DF2": 1.06, "r²SCAN+rVV10": 1.22, "optB88-vdW": 1.03, "RPBE": 1.1}}, {"step": "Ti(s) → Ti*", "times": "1/6", "reaction_energy_eV": {"rev-vdW-DF2": 0.58, "r²SCAN+rVV10": 0.61, "optB88-vdW": 0.57, "RPBE": 0.46}}, {"step": "Al* + Br* → AlBr*", "times": "1/6", "rev-vdW-DF2": [-0.79, 0.08, 11.3, 11.4, 11.5], "r²SCAN+rVV10": [-0.95, 0.09, 11.1, 11.3, 11.4], "optB88-vdW": [-0.79, 0.07, 11.3, 11.5, 11.6], "RPBE": [-0.89, 0.09, 11.2, 11.3, 11.5], "bonds_at_the_saddle": "Al–Br 3.62 Å", "log10_prefactor": 12.1}, {"step": "AlBr* + Br* → AlBr2*", "times": "1/6", "rev-vdW-DF2": [-0.22, 0.08, 11.4, 11.6, 11.7], "r²SCAN+rVV10": [-0.24, 0.09, 11.3, 11.5, 11.6], "optB88-vdW": [-0.21, 0.07, 11.5, 11.6, 11.7], "RPBE": [-0.18, 0.11, 11.1, 11.3, 11.4], "bonds_at_the_saddle": "Al–Br 3.27 Å", "log10_prefactor": 12.2}, {"step": "AlBr2* + Br* → AlBr3*", "times": "1/6", "rev-vdW-DF2": [-0.03, 0.05, 11.7, 11.8, 11.8], "r²SCAN+rVV10": [-0.06, 0.05, 11.7, 11.8, 11.8], "optB88-vdW": [-0.03, 0.04, 11.7, 11.8, 11.9], "RPBE": [0.03, 0.12, 10.9, 11.1, 11.3], "bonds_at_the_saddle": "Al–Br 3.06 Å", "log10_prefactor": 12.2}, {"step": "AlBr3* → AlBr3(g)", "times": "1/6", "rev-vdW-DF2": [2.12, 2.12, -5.0, -1.3, 1.3], "r²SCAN+rVV10": [2.23, 2.23, -6.2, -2.3, 0.5], "optB88-vdW": [2.1, 2.1, -4.8, -1.1, 1.4], "RPBE": [1.25, 1.25, 4.2, 6.3, 7.8], "log10_prefactor": 17.3}, {"step": "Ti* + Br* → TiBr*", "times": "1/6", "rev-vdW-DF2": [-0.86, 0.04, 11.9, 11.9, 12.0], "r²SCAN+rVV10": [-0.97, 0.04, 11.8, 11.9, 12.0], "optB88-vdW": [-0.87, 0.01, 12.1, 12.1, 12.2], "RPBE": [-0.9, 0.0, 12.6, 12.5, 12.5], "bonds_at_the_saddle": "Ti–Br 4.16 Å", "log10_prefactor": 12.3}, {"step": "TiBr* + Br* → TiBr2*", "times": "1/6", "rev-vdW-DF2": [-0.72, 0.1, 11.1, 11.3, 11.4], "r²SCAN+rVV10": [-0.85, 0.11, 11.0, 11.2, 11.3], "optB88-vdW": [-0.72, 0.08, 11.3, 11.4, 11.6], "RPBE": [-0.69, 0.08, 11.3, 11.4, 11.6], "bonds_at_the_saddle": "Ti–Br 4.21 Å", "log10_prefactor": 12.2}, {"step": "TiBr2* + Br* → TiBr3*", "times": "1/6", "rev-vdW-DF2": [-0.26, 0.09, 11.2, 11.3, 11.5], "r²SCAN+rVV10": [-0.3, 0.1, 11.1, 11.3, 11.4], "optB88-vdW": [-0.25, 0.06, 11.5, 11.6, 11.7], "RPBE": [-0.16, 0.06, 11.5, 11.6, 11.7], "bonds_at_the_saddle": "Ti–Br 4.32 Å", "log10_prefactor": 12.2}]}, "by_thermodynamics": {"about": "Each reactant's most favourable overall reaction by itself or with the film, whatever its rate, among the calculated solids and this network's gases, by rev-vdW-DF2's free energy at 300 °C.", "TiBr4": "none", "Al(CH3CH(CH2)CH3)3": {"reaction": "52 TiAl(s) + Al(CH3CH(CH2)CH3)3(g) → 53/2 TiAl2(s) + 27/2 TiH2(s) + 12 TiC(s)", "electronic energy, and free energy at 200, 300 and 400 °C with each gas at 1 bar, in eV": {"rev-vdW-DF2": [-31.44, -30.11, -29.37, -28.67], "r²SCAN+rVV10": [-33.45, -32.12, -31.38, -30.69], "optB88-vdW": [-31.47, -30.13, -29.4, -28.7], "RPBE": [-21.59, -20.26, -19.53, -18.83]}, "agreement": "The functionals agree on the sign at 300 °C, where they differ by up to 11.85 eV, or 43% of its mean size."}}, "decomposition_in_the_gas": {"method": "Single points in Gaussian bases in our DFT code, on PBE0-D3(BJ) structures, for the single steps that a search with the learned potential OrbMol-v2 found likeliest. Saddles have transition-state theory's rates, and bonds that break without one a ceiling, from rejoining at every collision. The rates are for 10 Pa of the vapour in 100 Pa of N2, and are forward ones alone, so less is lost where the products rejoin. Surfaces, chains and routes of several steps aren't counted, and can be far faster. Against 5 measured rates of silanes' and aluminium alkyls' eliminations at high pressure, the rates were off by a mean factor of 18.1 in ωB97M-V, 19.8 in PBE0-D3(BJ) and 86.0 in r²SCAN-D4. As free-energy barriers, in ωB97M-V, 8 differences between them of over 0.2 eV (0.68 on average) were 29% off, and 100% had the right sign. So ωB97M-V missed our pass mark (tenfold, with differences under 50% off and 85% right in sign). No transition metal's rate was checked, nor the slowing at low pressure. These rates aren't in the simulation.", "TiBr4": {"fastest_at_400_°C": "TiBr4 → TiBr3 + Br", "doubts": ["Some of these results are doubtful; see the notes after them."], "log10 of a ceiling on the calculated channels' forward rate per second at 200, 300 and 400 °C": {"ωB97M-V": [-13.8, -9.1, -5.9], "PBE0-D3(BJ)": [-16.9, -11.6, -7.9], "r²SCAN-D4": [-20.5, -14.4, -10.3], "ωB97M(2)": [-18.9, -13.2, -9.3], "CCSD(T)": [-18.2, -12.6, -8.8]}, "notes_on_the_results": {"doubts": ["ωB97M-V's energy of TiBr4 → TiBr3 + Br is 44 kJ/mol below CCSD(T)'s 334 (both electronic), so the main value is unsure."]}}, "Al(CH3CH(CH2)CH3)3": {"fastest_at_400_°C": "Al(CH3CH(CH2)CH3)3 → AlH(CH3CH(CH2)CH3)2 + CH3C(CH2)CH3", "doubts": ["Some of these results are doubtful; see the notes after them."], "log10 of the calculated channels' forward rate per second at 200, 300 and 400 °C": {"ωB97M-V": [1.4, 3.6, 5.1], "PBE0-D3(BJ)": [2.2, 4.3, 5.7], "r²SCAN-D4": [3.6, 5.4, 6.4], "ωB97M(2)": [1.1, 3.3, 4.9], "CCSD(T)": [1.1, 3.3, 4.9]}, "notes_on_the_results": {"doubts": ["This molecule is one of the check's. At 140 °C and high pressure, ωB97M-V's rate for single molecules is 280 times too fast."]}}}}, "simulated_growth": {"about": "Simulated every 25 °C. Growth is the metal's atoms a nm² in the last cycle, and counts from 0.15. It's unlimited, as in chemical vapour deposition, if it's over 30 or if a dose of the precursor by itself still deposits over a quarter as much after 200 to 1,900 s of it, on the shared steps, which lack any traps or routes that this cycle's add. That deposit may then still be changing, by tenfold or more. What one reactant deposits otherwise is named at about that share, and etching is a net loss of the metal. Such rates assume an endless supply of gas. Self-limited growth needn't be saturated, since the cycle may clear the residues that stop a reactant by itself. A window is where growth is self-limited, the metal's share of the deposit is within 9 at.% of the film's, the precursor doesn't go on depositing with its residues, and no foreign solid is named. One is named only if it's favoured at the end of every dose (in unlimited growth, of the precursor's), among the elements and the incomplete set of compounds, nearly all binary, that were calculated. The face also has to hold over one atom a nm² of each of its foreign elements, even if only in whole ligands, so a solid may be favoured within a window too. Of several, the one that gains most for each of its atoms is named, though another may be more stable. All four functionals put every checked deposition from a halide, a carbonyl or RuO4 too far uphill, by about half of its enthalpy's mean size, so a lack of growth, or etching, may be false even where they agree.", "doubt": "TiBr3 leaves as fast as its vapour pressure in the model allows at 175 °C in rev-vdW-DF2; 200 to 250 °C in r²SCAN+rVV10; 200 to 225 °C in optB88-vdW. That rate is an upper bound, and the pressure can be several powers of ten off, so any etching, onset or end of growth there is unsure. Up to 400 °C the film is etched as TiBr3 in only some functionals (175 to 400 °C in RPBE), so that may be their error. At 175 °C that gas's vapour pressure is about 1e-5 Pa in rev-vdW-DF2, 1e-6 Pa in r²SCAN+rVV10, 1e-6 Pa in optB88-vdW and 1e11 Pa in RPBE. Near or below the simulated amounts of C*, DFT's layers rebuild the face or react, so their saturation is unsure, and a real face may go on reacting.", "rev-vdW-DF2": {"outcomes": {"50 to 100 °C": "no growth of TiAl, with solid TiC favoured", "125 °C": "self-limited growth, off the film's composition, with solid TiC favoured", "150 to 375 °C": "no growth of TiAl, with solid TiC favoured", "400 to 425 °C": "no growth of TiAl, with solid C favoured", "450 to 475 °C": "no growth of TiAl, with solid C favoured; the co-reactant by itself, from the clean face, goes on depositing its own metal", "500 to 650 °C": "the cycles deposit an excess of the co-reactant's metal, with solid C favoured; the co-reactant by itself, from the clean face, goes on depositing its own metal"}, "°C": [100, 150, 200, 250, 300, 350, 400], "Ti in a cycle": [0, 0, 0, 0, 0, 0], "Al in a cycle": [0, 0, 0.0098, 0, 0.011, 0.038, 0], "Ti from the precursor alone": [0, -0.1, -0.099, "etches all within reach", "etches all within reach", "etches all within reach", "etches all within reach"], "still_changing_in_the_last_cycle": "100, 350 to 375 and 425 °C", "where_the_film_loses_almost_only_Al,_which_can't_last": "175 °C", "earlier_cycles_that_did_grow_where_the_last_doesn't,_if_ten_or_more": {"150 °C": 16}, "at_100_°C_where_the_cycles_give_no_growth": {"left_on_each_nm2": {"H*": 9.5, "CH3CH(C)CH3*": 2.2, "Al(CH3CH(CH2)CH3)*": 1.5, "TiBr2*": 1.4}, "most_limiting_step": "Al(CH3CH(CH2)CH3)2Br* → Al(CH3CH(CH2)CH3)2Br(g), in the dose and purge of Al(CH3CH(CH2)CH3)3. Its barrier on the bare face is 1.54 eV. Made ten times faster both ways, it raises the growth a few cycles later from 0.037 to 0.079, the most of 4 tried that pile up no residue. Over the last 20 of 200 more cycles the mean growth is 0.054 with that haste, and 0.031 without."}}, "r²SCAN+rVV10": {"outcomes": {"50 to 450 °C": "no growth of TiAl, with solid TiC favoured", "475 to 500 °C": "no growth of TiAl, with solid C favoured", "525 to 550 °C": "no growth of TiAl, with solid C favoured; the co-reactant by itself, from the clean face, goes on depositing its own metal", "575 to 650 °C": "the cycles deposit an excess of the co-reactant's metal, with solid C favoured; the co-reactant by itself, from the clean face, goes on depositing its own metal"}, "°C": [100, 150, 200, 250, 300, 350, 400], "Ti in a cycle": [0, 0.041, 0, 0, 0, 0], "Al in a cycle": [0, 0.0075, 0, 0, 0.0058, 0.021], "Ti from the precursor alone": [0, 0, -0.057, "etches all within reach", "etches all within reach", "etches all within reach", "etches all within reach"], "still_changing_in_the_last_cycle": "175, 225 and 400 to 475 °C", "at_400_°C_where_the_cycles_give_no_growth": {"left_on_each_nm2": {"C*": 12, "Al(CH3CH(CH2)CH3)*": 3.3, "Al*": 0.84, "H*": 0.096}, "most_limiting_step": "C2H2* → C2H2(g), in the dose and purge of Al(CH3CH(CH2)CH3)3. Its barrier on the bare face is 2.85 eV. Made ten times faster both ways, it raises the growth a few cycles later from 1.8e-06 to 2.1e-05, the most of 29 tried that pile up no residue. Over the last 20 of 200 more cycles the mean growth is 3e-05 with that haste, and 3.5e-07 without."}}, "optB88-vdW": {"outcomes": {"50 to 425 °C": "no growth of TiAl, with solid TiC favoured", "450 °C": "no growth of TiAl, with solid C favoured", "475 to 500 °C": "no growth of TiAl, with solid C favoured; the co-reactant by itself, from the clean face, goes on depositing its own metal", "525 to 650 °C": "the cycles deposit an excess of the co-reactant's metal, with solid C favoured; the co-reactant by itself, from the clean face, goes on depositing its own metal"}, "°C": [100, 150, 200, 250, 300, 350, 400], "Ti in a cycle": [0.016, 0, 0, 0, 0, 0, 0], "Al in a cycle": [0, 0, 0.0061, 0, 0.018, 0.0094, 0], "Ti from the precursor alone": [0, -0.1, -0.011, "etches all within reach", "etches all within reach", "etches all within reach", "etches all within reach"], "still_changing_in_the_last_cycle": "125, 200, 325, 375 and 450 °C", "earlier_cycles_that_did_grow_where_the_last_doesn't,_if_ten_or_more": {"100 °C": 14}, "at_400_°C_where_the_cycles_give_no_growth": {"left_on_each_nm2": {"C*": 12, "Al*": 11, "Al(CH3CH(CH2)CH3)*": 3.3}, "most_limiting_step": "CH3CH(CH2)CH3* → CH3C(CH2)CH3* + H*, in the dose and purge of Al(CH3CH(CH2)CH3)3. Its barrier on the bare face is 0.94 eV. Made ten times faster both ways, it raises the growth a few cycles later from 0.0004 to 0.033, the most of 29 tried that pile up no residue. Over the last 20 of 200 more cycles the mean growth is 0.033 with that haste, and 0.0004 without."}}, "RPBE": {"outcomes": {"50 to 125 °C": "no growth of TiAl", "150 to 175 °C": "etching", "200 to 650 °C": "etching; a dose converts or removes nearly all of the main solid within reach, so the amounts may depend on that assumed depth"}, "°C": [100, 150, 200, 250, 300, 350, 400], "Ti in a cycle": [-0.033, -0.41, -4.3, -7.5, -7.5, -7.5, -7.5], "Al in a cycle": [0, -0.41, -4.3, -7.5, -7.5, -7.5, -7.5], "Ti from the precursor alone": [-0.049, "etches all within reach", "etches all within reach", "etches all within reach", "etches all within reach", "etches all within reach", "etches all within reach"], "at_125_°C_where_the_cycles_give_no_growth": {"left_on_each_nm2": {"TiBr2*": 2.2, "AlBr*": 0.089}}}, "rev-vdW-DF2, if every adsorbate crowds every other": {"50 °C": "no growth of TiAl, with solid Ti7Br16 favoured", "75 to 100 °C": "no growth of TiAl, with solid TiH2 favoured", "125 to 275 °C": "no growth of TiAl, with solid TiC favoured", "300 to 375 °C": "etching, with solid TiC favoured", "400 to 450 °C": "etching, with solid C favoured; a dose converts or removes nearly all of the main solid within reach, so the amounts may depend on that assumed depth", "475 to 525 °C": "etching; a dose converts or removes nearly all of the main solid within reach, so the amounts may depend on that assumed depth", "550 to 600 °C": "etching, with solid C favoured; a dose converts or removes nearly all of the main solid within reach, so the amounts may depend on that assumed depth", "625 to 650 °C": "etching, with solid TiC favoured"}, "rev-vdW-DF2, if a metal atom can join or leave the film with one halogen, as at a kink": {"50 to 200 °C": "no growth of TiAl, with solid TiC favoured", "225 °C": "self-limited growth, off the film's composition, with solid TiC favoured", "250 °C": "self-limited growth, with solid TiC favoured", "275 to 375 °C": "no growth of TiAl, with solid TiC favoured", "400 to 425 °C": "no growth of TiAl, with solid C favoured", "450 to 475 °C": "no growth of TiAl, with solid C favoured; the co-reactant by itself, from the clean face, goes on depositing its own metal", "500 to 650 °C": "the cycles deposit an excess of the co-reactant's metal, with solid C favoured; the co-reactant by itself, from the clean face, goes on depositing its own metal"}}, "one_simulated_cycle": {"about": "Cycle 100 of rev-vdW-DF2's simulation at 125 °C, on each nm². Only the largest amounts are given.", "doses": [{"dose": "TiBr4", "gases_given_off_less_taken_up": {"CH3C(CH2)CH3(g)": 0.27, "TiBr4(g)": -0.16, "H2(g)": 0.075, "Al(CH3CH(CH2)CH3)3(g)": 0.0095}, "left_after_its_purge": {"H*": 8.4, "CH3CH(C)CH3*": 2.6, "Al(CH3CH(CH2)CH3)*": 1.1, "CH2*": 1.1, "TiBr2*": 0.7, "Ti*": 0.5}, "change_in_solids": {"Ti(s)": -0.051}}, {"dose": "Al(CH3CH(CH2)CH3)3", "gases_given_off_less_taken_up": {"Al(CH3CH(CH2)CH3)3(g)": -0.64, "Al(CH3CH(CH2)CH3)2Br(g)": 0.62, "CH3C(CH2)CH3(g)": 0.36, "H2(g)": 0.23, "CH3CH(CH3)CH3(g)": 0.013}, "left_after_its_purge": {"H*": 8.9, "CH3CH(C)CH3*": 2.9, "Al(CH3CH(CH2)CH3)*": 1.2, "CH2*": 1.1, "TiBr2*": 0.65, "Ti*": 0.5}, "change_in_solids": {"Ti(s)": 0.19}}]}, "simulated_window_up_to_400_°C": {"rev-vdW-DF2": "none", "r²SCAN+rVV10": "none", "optB88-vdW": "none", "RPBE": "none", "agreement": "No functional has one.", "rev-vdW-DF2, if every adsorbate crowds every other": "none", "rev-vdW-DF2, if a metal atom can join or leave the film with one halogen, as at a kink": "none", "self-limited growth, without the window's other conditions": {"rev-vdW-DF2": "125 °C", "r²SCAN+rVV10": "none", "optB88-vdW": "none", "RPBE": "none"}}}